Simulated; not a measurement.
{"formula": "Ba3Zr2O7", "space_group": "I4/mmm", "property": "point defect", "of": {"defect": "Nb on Zr's site"}, "method": {"name": "DD-RSH-CAM supercell at one k-point, with the atoms held where r²SCAN left them after a search in PBEsol, and corrected for its size", "program": "VASP 6.6.1, with our DFT code for the band gap and the permittivities, and pydefect 0.10.1 for the correction", "known_error": "Seventeen donors' levels were 0.19 eV from measured ones on average, but the six deeper than 0.1 eV were 0.4 off and the worst 1.7."}, "notes": ["Charges from +1 to −1 were calculated, in a supercell of 108 atoms whose images lie 12.6 Å apart. There, at one mean-value k-point, away from Γ, VASP relaxed eleven defect structures with PBEsol, and then, with r²SCAN, the best at each charge that the defect held. A relaxation stops, often at its first step in the second functional, once it is predicted to gain under 4 meV more in the first or 8 meV in the second, and that gain is counted. One that runs out of steps may have up to 50 meV left. The size correction (after Kumagai and Oba) uses a static permittivity of 24 to 45 by axis.", "VASP then ran DD-RSH-CAM on four of the defect's structures and on the perfect cell, with the atoms held. Those are the states that were stable in r²SCAN or might become so, with any other spin that lay lowest in PBEsol but that neither of the two could hold, and the hybrid hasn't tested any other charge. The valence-band top is the perfect cell's highest level, moved by r²SCAN's step from its k-point to the true top, and the gap of 5.9 eV is DD-RSH-CAM's by our DFT code. DD-RSH-CAM's share of exact exchange falls from 100% at short range to 23% at long range, which is the inverse of the crystal's electronic permittivity, and is half way between at 0.3 Å. Where a band edge is made of d levels whose shell isn't full, DD-RSH-CAM's gap can be far too wide: by 1 to 3 eV in the monoxides from MnO to NiO (Liu et al., 2020, J. Phys.: Condens. Matter 32, 015502). In our tests it is 0.7 eV too wide in TiO₂, whose shell is empty, and in LiCoO₂, whose cobalt has no moment, it is 6.5 eV where HSE06 gives 4.2.", "Where Nb has a partly filled d or f shell, its levels are less sure, since its structures and spins come from semilocal functionals, and a hybrid too can misplace such a shell.", "Each charge's spin was chosen at a k-point that splits degenerate levels, and in PBEsol unless another came close there, so a higher one may be the true one. Only the nearest neighbours are listed, so longer bonds may be left out.", "The remaining notes are on the crystal's structure and ground state.", "The gap in r²SCAN is typically 20 to 30% too narrow, by our tests."], "caution": "Some of these results are doubtful; see the notes after them.", "values": {"host_band_gap_eV": 5.93, "stable_charges": [1, 0, -1], "further_charges_may_be_stable": true, "transition_levels": [{"charges": "+1/0", "above_valence_band_eV": 4.41, "below_conduction_band_eV": 1.52}, {"charges": "0/-1", "above_valence_band_eV": 5.31, "below_conduction_band_eV": 0.62}]}, "structure": {"cell": {"a": 4.204, "c": 21.853}, "sites": [["Ba", "2a", 0, 0, 0], ["Ba", "4e", 0, 0, 0.186], ["Zr", "4e", 0, 0, 0.4027], ["O", "2b", 0, 0, 0.5], ["O", "4e", 0, 0, 0.307], ["O", "8g", 0, 0.5, 0.0962]], "relaxed_in": "r²SCAN", "starting_structure": "a calculated one from the Materials Project"}, "ground_state": {"method": "r²SCAN", "program": "our DFT code", "energy_above_hull_meV_per_atom": 0, "magnetic_order": "none"}, "notes_on_the_results": {"notes": ["As the Fermi level rises through the gap, the defect's charge goes from +1 to 0, then −1. (+1/0) lies 4.41 eV above the valence-band top and 1.52 eV below the conduction-band bottom. (0/−1) lies 5.31 eV above the valence-band top and 0.62 eV below the conduction-band bottom.", "Counting from the valence-band top, the study from r²SCAN's energies, in HSE06's gap of 4.7 eV, has (+1/0) at 3.52 eV. That puts (+1/0) 1.16 eV below HSE06's conduction-band bottom. That study's energy at a charge of 0 isn't plain r²SCAN's, whose self-interaction tends to spread a carrier. The trapped electron's energy is taken from its orbital, as calculated in the same structure without that carrier. Not all of that study's levels are settled.", "At a charge of +1, it has 6 O at 2.00 to 2.04 Å, where Zr had 6 O at 2.09 to 2.13 Å. At a charge of 0, with one unpaired electron and 85% of the atoms' spin on one Nb, it has 6 O at 2.00 to 2.11 Å, where Zr had 6 O at 2.09 to 2.13 Å. At a charge of −1, with two unpaired electrons and 86% of the atoms' spin on one Nb, it has 6 O at 2.12 Å, where Zr had 6 O at 2.09 to 2.13 Å.", "At a charge of −1, DD-RSH-CAM leaves a force of 0.8 eV/Å, net of any in the perfect cell, on an atom, so that state might gain up to some tenths of an eV by relaxing. With self-interaction taken out, the study in r²SCAN traps an electron 1.16 eV from the conduction-band bottom, at a charge of 0. Methods can differ by half an eV or more on such a carrier, even on one structure.", "No starting structure put a second electron into the first one's distortion, so a state with two may lie lower than any here, which would deepen its level or add one."]}, "run_times": {"this_property": ["Our DFT code, r²SCAN DFPT permittivity and Born charges with their ground state (12 atoms, 64 k-points, further k-points of its own for the field's response): 14 s on 16 vCPUs (AMD EPYC).", "Our DFT code, RPA@r²SCAN dielectric matrix at one q-point with its ground state (12 atoms, 9 k-points, 805 empty bands, 150 eV screening cutoff): 15 s on 16 vCPUs (AMD EPYC).", "Our DFT code, DD-RSH-CAM single point (12 atoms, 25 k-points): 19 s on 16 vCPUs (AMD EPYC).", "Our DFT code, DD-RSH-CAM's screened stand-in single point with band energies (12 atoms, 25 k-points, bands at 5 k-points): 39 s on 16 vCPUs (AMD EPYC).", "Our DFT code, r²SCAN single point (12 atoms, 64 k-points): 7 s on 4 vCPUs (Intel Xeon 6975P-C).", "Our DFT code, HSE06 single point with band energies (12 atoms, 25 k-points, bands at 5 k-points): 49 s on 16 vCPUs (AMD EPYC).", "Our DFT code, r²SCAN single point with band energies (12 atoms, 147 k-points, bands at 4 k-points): 11 s on 4 vCPUs (AMD EPYC).", "Our DFT code, r²SCAN DFPT Γ-point phonons, permittivity and Born charges with their ground state (12 atoms, 64 k-points, further k-points of its own for the field's response): 58 s on 4 vCPUs (AMD EPYC).", "pydefect, finite-size charge corrections, 20 runs: 2 to 6 s each on 4 vCPUs, summing to 58 s.", "Its runs, timed or not, include those on the perfect crystal, and the semilocal search for the defect's structures."]}}